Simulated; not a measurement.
{"formula": "Ca4P6O19", "space_group": "P-1", "property": "point defect", "of": {"defect": "Na on Ca's site", "site": ["Ca", "2i", 0.1878, 0.0094, 0.6348]}, "method": {"name": "r²SCAN supercell at one k-point, searched from several starting structures in PBEsol, corrected for its size, and set against HSE06's band edges", "program": "VASP 6.6.1, with our DFT code for the band edges and the permittivity, and pydefect 0.10.1 for the correction", "known_error": "Twenty-four acceptors' levels were 0.26 eV from measured ones on average, and mostly too deep, and localised holes were up to 0.8 eV too deep; formation energies were 0.5 eV off for Schottky and Frenkel pairs, nearly all in halides, and a like calculation of neutral oxygen vacancies was 0.8 eV off."}, "notes": ["The remaining notes are on the crystal's structure and ground state.", "The gap in r²SCAN is typically 20 to 30% too narrow, by our tests."], "caution": "Some of these results are doubtful; see the notes after them.", "values": {"host_band_gap_eV": 7.43, "stable_charges": [0, -1], "further_charges_may_be_stable": true, "transition_levels": [{"charges": "0/-1", "above_valence_band_eV": 1.98, "below_conduction_band_eV": 5.46, "kind": "hole localised at the defect"}], "formation_energy_with_fermi_level_at_valence_band_top_eV": {"0": 1.05, "-1": 3.03}, "formation_energy_with_fermi_level_in_mid_gap_eV": -0.69, "growth_for_these_energies": {"favours_the_defect": "most", "chemical_potentials_from_elements_at_0_K_eV": {"Na": -3.63, "Ca": -7.45}, "in_equilibrium_with": ["O₂ gas at 1000 K and 1 bar", "solid Ca₂P₂O₇", "solid CaP₂O₆", "solid NaCaP₃O₉ from the Materials Project"]}, "unpaired_electrons": {"0": 1, "-1": 0}, "capture_of_a_carrier": {"charge_before": 0, "captures": "electron", "zero_phonon_line_eV": 5.45, "relaxation_energy_eV": 1.96, "mean_phonon_energy_meV": 80, "huang_rhys_factor": 24.4, "classical_barrier_to_nonradiative_capture_eV": 1.57, "emission_peak_if_radiative_eV": 3.5, "emission_width_at_300_K_eV": 0.98}}, "structure": {"cell": {"a": 6.872, "b": 9.173, "c": 12.82, "alpha": 109.59, "beta": 99.91, "gamma": 91.63}, "sites": [["Ca", "2i", 0.0264, 0.1837, 0.1478], ["Ca", "2i", 0.0986, 0.6484, 0.3338], ["Ca", "2i", 0.1878, 0.0094, 0.6348], ["Ca", "2i", 0.3537, 0.8716, 0.1223], ["P", "2i", 0.125, 0.1875, 0.88], ["P", "2i", 0.2049, 0.6307, 0.6212], ["P", "2i", 0.2728, 0.0526, 0.3754], ["P", "2i", 0.2857, 0.4621, 0.0923], ["P", "2i", 0.3733, 0.3314, 0.5833], ["P", "2i", 0.465, 0.759, 0.8496], ["O", "2i", 0.0023, 0.1172, 0.9436], ["O", "2i", 0.0061, 0.7753, 0.2126], ["O", "2i", 0.0496, 0.5941, 0.6795], ["O", "2i", 0.1113, 0.0958, 0.2973], ["O", "2i", 0.1286, 0.4324, 0.1523], ["O", "2i", 0.1601, 0.7245, 0.5462], ["O", "2i", 0.1792, 0.9681, 0.4417], ["O", "2i", 0.2197, 0.2677, 0.6307], ["O", "2i", 0.2404, 0.35, 0.9652], ["O", "2i", 0.2891, 0.0892, 0.8369], ["O", "2i", 0.2887, 0.477, 0.5504], ["O", "2i", 0.3066, 0.8138, 0.9163], ["O", "2i", 0.3355, 0.6204, 0.0943], ["O", "2i", 0.3502, 0.1336, 0.1202], ["O", "2i", 0.3892, 0.2156, 0.4635], ["O", "2i", 0.3902, 0.7255, 0.7181], ["O", "2i", 0.4241, 0.6185, 0.3492], ["O", "2i", 0.4378, 0.9725, 0.3201], ["O", "2i", 0.4901, 0.4047, 0.1422]], "relaxed_in": "r²SCAN", "starting_structure": "a calculated one from the Materials Project"}, "ground_state": {"method": "r²SCAN", "program": "our DFT code", "energy_above_hull_meV_per_atom": 1, "magnetic_order": "none"}, "notes_on_the_results": {"notes": ["Charges from +1 to −1 were calculated, in a supercell of 116 atoms whose images lie 11.3 Å apart. There, at one mean-value k-point, away from Γ, VASP relaxed 13 defect structures with PBEsol, and then, with r²SCAN, the best at each charge that the defect held. A relaxation stops, often at its first step in the second functional, once it is predicted to gain under 4 meV more in the first or 8 meV in the second, and that gain is counted. One that runs out of steps may have up to 50 meV left. The size correction (after Kumagai and Oba) uses a static permittivity of 6.1 to 10.7 by axis. Of three sites it is on the one that is lowest at a charge of −1, by 0.07 and 0.34 eV in PBEsol. Its other charges were started only there, and on another site its levels may differ. Of the four sites that Ca has, only three were calculated.", "Aligned by the mean electrostatic potential, HSE06's valence-band top lies 0.83 eV below r²SCAN's, and its conduction-band bottom 0.35 eV above r²SCAN's, whose gap is 6.26 eV with the supercell's settings. Unless it is said below, a deep level stays put while those edges move, so its depth changes by that edge's shift.", "At the level (0/−1) the hole is localised on a pair of O that were 2.81 Å apart. Its energy is taken from the orbital that it empties, in the distorted cell with that orbital filled, since r²SCAN would spread it out, and moves with the valence-band top from r²SCAN to HSE06. It isn't known whether the defect can turn positive, since no starting structure put a second hole into the first one's distortion.", "At a charge of −1, it has 6 O at 2.37 to 2.89 Å, where Ca had 8 O at 2.37 to 2.82 Å (of which 2 O are now 3.01 to 3.22 Å away). At a charge of 0 the defect has the localised hole. It is shared by two O, which close from 2.81 to 2.23 Å and hold 46% and 44% of its orbital.", "At a charge of 0 the defect can capture an electron from the conduction-band bottom, which frees 5.45 eV. The atoms then move, by 4.0 amu^½ Å in mass-weighted distance, and give 1.96 eV to phonons, so the emission peaks at 3.50 eV. Of that relaxation, 0.41 eV is the correction for the cell's size, mostly for the ions' polarisation beyond it. The motion and its forces are only those within the cell. By the forces that set off that motion, the phonons' mean energy is 80 meV, and so the Huang–Rhys factor is 24. That makes the band 0.93 eV wide at half its height in the cold, and 0.98 eV at 300 K. The two states' parabolas cross 1.6 eV up, which is the classical barrier to capture without light. Any error in HSE06's gap passes into these energies. Stiff modes rule the phonons' mean energy, so the Huang–Rhys factor is a lower bound. The electron is taken from its band's edge, though by this method it first traps itself in this crystal, by 2.26 eV, which would lower the zero-phonon line by as much. In our tests in GaN, this method's emission peaks were 0.15 to 0.9 eV too low.", "By this method a hole also traps itself in the perfect crystal, by 1.32 eV, so no more than the rest of its depth binds it to the defect.", "With the Fermi level at the valence-band top, the formation energy is 2.48 eV at a charge of +1. By these runs that charge is never stable, and in a larger cell the defect may not keep it.", "O₂ is taken as no richer than at 1000 K and 1 bar, and all else is at 0 K. With the Fermi level less than 4.40 eV below the conduction-band bottom its energy is below zero, so it would form until it had pushed the Fermi level back.", "Only the nearest neighbours are listed, so longer bonds may be left out. HSE06 often makes so wide a gap too narrow, by a few tenths of an eV or, in the widest, by over 2 eV, so levels may lie further from one edge or both than is given, and one just inside the true gap may be missed. The edges' error also passes into the formation energies of charged states, and of those with a shallow or localised carrier."]}, "run_times": {"this_property": ["Our DFT code, r²SCAN single point (58 atoms, 18 k-points): 13 s on 16 vCPUs (AMD EPYC).", "Our DFT code, HSE06 single point with band energies (58 atoms, 12 k-points, bands at 1 k-point): 4.4 min on 32 vCPUs (AMD EPYC).", "Our DFT code, r²SCAN single point with band energies (58 atoms, 36 k-points, bands at 4 k-points): 26 s on 16 vCPUs (AMD EPYC).", "Our DFT code, r²SCAN DFPT Γ-point phonons, permittivity and Born charges with their ground state (58 atoms, 18 k-points, further k-points of its own for the field's response): 5.6 min on 16 vCPUs (AMD EPYC).", "pydefect, finite-size charge corrections, 22 runs: 2 to 3 s each on 4 vCPUs (AMD EPYC), summing to 54 s.", "Its runs, timed or not, include those on the perfect crystal, and any on an element, but not those behind its hull of competing phases."]}}